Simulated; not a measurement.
{"formula": "VCr2Rh9", "space_group": "P4/mmm", "property": "electric field gradients and quadrupole couplings", "method": {"name": "r²SCAN", "program": "dft", "known_error": "In our tests on 74 crystals, none a known magnet or with a U, 83 quadrupole couplings lay typically 10% from the measured ones, but small ones can be far off, and in four salts with nearly degenerate d orbitals Fe's Mössbauer splittings were mostly 1.6 to 3 times too large."}, "notes": ["The gradients are for atoms at rest. Vzz is the tensor's principal value of largest size. A coupling is the size of eQVzz/h, for the isotope's tabulated quadrupole moment Q (Stone, IAEA, INDC(NDS)-0833, 2021). A site's number counts its element's sites in the structure's order.", "The gradients are those of the magnetic state, whose order, uneven filling of the orbitals or slight distortion can give a site a gradient or an asymmetry that the structure's symmetry forbids. Where it makes a site's atoms differ, the largest is given. An NQR line leaves out the hyperfine field of that order, which would split it.", "The remaining notes are on the crystal's structure and ground state.", "r²SCAN puts the magnetic metals Cr, Fe and Co too low in energy beside many of their compounds, so one that has been made can seem unstable, most of all where that element is among its competing phases.", "r²SCAN can give a metal moments that are too large, or that the real one lacks, and can choose the wrong order."], "caution": "Some of these results are doubtful; see the notes after them.", "values": {"sites": {"V": {"Vzz_1e21_V_per_m2": 0.04}, "Cr": {"Vzz_1e21_V_per_m2": 0.17, "asymmetry": 0.0, "isotope": "53Cr", "quadrupole_coupling_size_MHz": 0.623, "highest_NQR_line_MHz": 0.312}, "Rh1": {"Vzz_1e21_V_per_m2": -3.03, "asymmetry": 0.0}, "Rh2": {"Vzz_1e21_V_per_m2": -1.82, "asymmetry": 0.18}, "Rh3": {"Vzz_1e21_V_per_m2": -1.85, "asymmetry": 0.0}, "Rh4": {"Vzz_1e21_V_per_m2": -2.48, "asymmetry": 0.03}}}, "structure": {"cell": {"a": 3.787, "c": 11.352}, "sites": [["V", "1a", 0, 0, 0], ["Cr", "2g", 0, 0, 0.3353], ["Rh", "1c", 0.5, 0.5, 0], ["Rh", "2e", 0, 0.5, 0.5], ["Rh", "2h", 0.5, 0.5, 0.3322], ["Rh", "4i", 0, 0.5, 0.1635]], "relaxed_in": "r²SCAN", "starting_structure": "a calculated one from the Alexandria database"}, "ground_state": {"method": "r²SCAN", "program": "dft", "energy_above_hull_meV_per_atom": 10, "magnetic_order": "antiferromagnetic"}, "notes_on_the_results": {"notes": ["At V, a coarser mesh of k-points changes the gradient by 50%.", "By Löwdin's projections, V's d orbitals hold 3.76 electrons, and dxy + dx²−y² − (dxz + dyz)/2 − dz² is +0.02, with z along the axis of Vzz. These counts move charge from anions to cations, so they compare only between sites with like neighbours, and to about 0.03 electron. A positive imbalance makes Vzz more positive, but uneven p orbitals, which aren't counted, often outweigh it.", "At Cr, Rh1, Rh2, Rh3 and Rh4, a coarser mesh of k-points may change the gradient by up to a quarter, or by 0.04 × 10²¹ V/m² where it is small.", "At V the asymmetry comes out as 0.00, with Vzz along c, and 51V's coupling and highest NQR line as 0.05 and 0.011 MHz. Only Vzz is given as a value, and it shows only that the gradient is near zero, since in a metal so small a one may be mostly the k-mesh's noise."]}, "run_times": {"this_property": ["r²SCAN single point with electric field gradients, 2 runs (24 atoms, spin-polarised): 33 s (243 k-points) and 53 s (576 k-points) on 16 vCPUs.", "r²SCAN single point (24 atoms, 243 k-points, spin-polarised): 42 s on 16 vCPUs (AMD EPYC).", "Together these used 34 vCPU-minutes."]}}